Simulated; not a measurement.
{"formula": "HfMoSb4", "space_group": "Cm", "property": "Mössbauer parameters", "of": {"nucleus": "121Sb"}, "method": {"name": "r²SCAN", "program": "dft", "known_error": "These runs use's own PAW data, which differ from the ground state's."}, "notes": ["The parameters are for atoms at rest. Velocities are for the γ ray of 37.13 keV. The coupling is eQVzz, for the ground level's tabulated quadrupole moment Q of −543 mb (Stone, IAEA, INDC(NDS)-0833, 2021). A site's number counts its element's sites in the structure's order.", "Spin–orbit coupling is left out, which can move the gradients at and beside Hf and Sb. In our tests it moved some heavy elements' by next to nothing, and Bi's in Bi₂Se₃ by over half."], "caution": "The crystal's structure or ground state is in some doubt; see the notes after the results.", "values": {"sites": {"Sb1": {"isomer_shift_mm_per_s": -0.16, "quadrupole_coupling_mm_per_s": -9.85, "Vzz_1e21_V_per_m2": 22.5, "asymmetry": 0.57, "Vzz_axis": "at 19° to its shortest bond (to Sb)"}, "Sb2": {"isomer_shift_mm_per_s": 0.02, "quadrupole_coupling_mm_per_s": 7.45, "Vzz_1e21_V_per_m2": -17.0, "asymmetry": 0.15, "Vzz_axis": "at 88° to its shortest bond (to Mo)"}, "Sb3": {"isomer_shift_mm_per_s": 0.37, "quadrupole_coupling_mm_per_s": 6.27, "Vzz_1e21_V_per_m2": -14.3, "asymmetry": 0.32, "Vzz_axis": "towards a neighbouring Hf"}, "Sb4": {"isomer_shift_mm_per_s": -0.27, "quadrupole_coupling_mm_per_s": 12.29, "Vzz_1e21_V_per_m2": -28.0, "asymmetry": 0.22, "Vzz_axis": "at 48° to its shortest bond (to Mo)"}}, "mean_isomer_shift_mm_per_s": -0.01}, "structure": {"cell": {"a": 10.316, "b": 3.664, "c": 8.443, "beta": 119.63}, "sites": [["Hf", "2a", 0, 0, 0], ["Mo", "2a", 0.3042, 0, 0.3831], ["Sb", "2a", 0.2925, 0, 0.7136], ["Sb", "2a", 0.5609, 0, 0.3074], ["Sb", "2a", 0.7565, 0, 0.0976], ["Sb", "2a", 0.9952, 0, 0.6449]], "relaxed_in": "r²SCAN", "starting_structure": "a calculated one from the Materials Project"}, "ground_state": {"method": "r²SCAN", "program": "dft", "energy_above_hull_meV_per_atom": 0, "magnetic_order": "none"}, "notes_on_the_results": {"notes": ["By Löwdin's projections in the DFT code, Sb1's valence shell holds 1.61 s and 3.35 p electrons, of which the p orbital along the axis of Vzz holds 0.96 electrons, and the two across it 1.20 each on average; Sb2's valence shell holds 1.62 s and 3.35 p electrons, of which the p orbital along the axis of Vzz holds 1.22 electrons, and the two across it 1.07 each on average; Sb4's valence shell holds 1.61 s and 3.28 p electrons, of which the p orbital along the axis of Vzz holds 1.27 electrons, and the two across it 1.00 each on average. These counts move charge from anions to cations, so they compare only between sites with like neighbours, and to about 0.03 electron. In our tests such counts followed large changes of a gradient, but not always those of about 10%. In a few test crystals an s electron was worth about −19 mm/s of shift, and a p electron +1.", "The isomer shift is against InSb, from the density at the nucleus by a straight line that is fitted to the measured shifts of 16 sites. How well it ranks similar crystals hasn't been tested.", "The remaining notes are on the crystal's structure and ground state.", "The ground state's bands, in r²SCAN, touch or overlap only slightly, and that functional can close a real gap."]}, "run_times": {"this_property": ["r²SCAN single point with electric field gradients (6 atoms, 2,916 k-points): 34 s on 16 vCPUs (Intel Xeon).", "r²SCAN single point with electric field gradients on a coarser k-mesh as a check (6 atoms, 1,470 k-points): 2.9 min on 4 vCPUs (Intel Xeon).", "r²SCAN single point (6 atoms, 756 k-points): 23 s on 16 vCPUs (AMD EPYC).", "Together these used 27 vCPU-minutes."]}}